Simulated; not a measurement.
{"formula": "SrCaAl4O8", "space_group": "Imm2", "property": "spin–orbit splittings at the band edges", "method": {"name": "r²SCAN with spin–orbit coupling", "program": "dft", "known_error": "In our tests on 11 semiconductors with no atom heavier than tellurium, r²SCAN's split-off energies were typically 5% under the measured ones (in Carrier and Wei, arXiv:cond-mat/0403409), while its gaps are usually too narrow, and its spin splittings have had only one test against measurement (Sakano et al., arXiv:1205.3005)."}, "notes": ["The bands, and so the gap, were made self-consistent with spin–orbit coupling, with no atom moved.", "Coordinates of k are in the reciprocal axes of the conventional cell.", "The remaining notes are on the crystal's structure and ground state.", "The gap in r²SCAN is typically 20 to 30% too narrow, by our tests."], "structure": {"cell": {"a": 7.99, "b": 8.928, "c": 4.985}, "sites": [["Sr", "2a", 0, 0, 0], ["Ca", "2b", 0, 0.5, 0.4485], ["Al", "8e", 0.2084, 0.3336, 0.9738], ["O", "4c", 0.1969, 0, 0.5865], ["O", "4d", 0, 0.3309, 0.0776], ["O", "8e", 0.2127, 0.3308, 0.6204]], "relaxed_in": "r²SCAN", "starting_structure": "a calculated one, made by putting other elements into a structure from the Materials Project or the Crystallography Open Database and relaxing it with the learned potential PET-OMat"}, "values": {"r²SCAN_gap_without_the_coupling_eV": 5.04, "r²SCAN_gap_with_the_coupling_eV": 5.04, "valence_top_at": "zone-boundary point k = (0, 0.5, 0.5)", "conduction_bottom_at": "Γ", "valence_spin_splitting_meV": 0, "valence_spin_splitting_coefficient_α_eV_Å": "under 0.05", "conduction_spin_splitting_meV": 0, "conduction_spin_splitting_coefficient_α_eV_Å": "under 0.05"}, "ground_state": {"method": "r²SCAN", "program": "dft", "energy_above_hull_meV_per_atom": 7, "magnetic_order": "none"}, "notes_on_the_results": {"notes": ["Without the coupling, neither edge is a threefold level that lies clear of the other bands, so no split-off energy is given.", "Spins at the valence edge: the band's two branches lie within 1 meV of each other. Near the zone-boundary point k = (0, 0.5, 0.5) they have no splitting that is linear in k, or one with a coefficient under 0.05 eV Å. The fit gives about 0.005, which is too small to be resolved here.", "Spins at the conduction edge: the band's two branches lie within 1 meV of each other. Near Γ they have no splitting that is linear in k, or one with a coefficient under 0.05 eV Å. The fit gives about 0.005, which is too small to be resolved here."]}, "run_times": {"this_property": ["r²SCAN+SOC single point with band energies (14 atoms, 72 k-points, with a search for the band edges over many further k-points): 22 s on 16 vCPUs (AMD EPYC)."]}}